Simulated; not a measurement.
{"formula": "TlHgPuBr6", "space_group": "P-31c", "property": "relaxed structure and formation energy", "method": {"name": "r²SCAN+U (U = 1 eV on Pu)", "program": "dft", "known_error": "On 18 oxides and halides of Np and Pu in our tests, each left out of the fit of its elements' energies, it missed measured formation enthalpies by 0.04 eV per atom on average, but, partly against estimated enthalpies, it put some halides 0.05 to 0.27 too low."}, "notes": ["A learned potential took the relaxation's first steps, and DFT finished it. No distortion of lower symmetry was looked for, except any that an order of spins or orbitals brings, so the crystal may be unstable against one.", "The values with spin–orbit coupling rest on a further run, with no atom moved and the spins started along c. All the others leave it out.", "The hull is built from a list of measured and predicted phases of these elements, in the same method. Most of those were relaxed by a learned potential and then loosely by DFT, which in a few left the potential's cell as it was.", "The energies of the metals with a U, and of O₂, F₂ and Cl₂, each have a shift that is fitted to measured formation enthalpies.", "The density takes Pu's mass number as 244.", "Our list of phases has no other structure of this formula, so none was compared.", "The moments on plutonium are the spins alone, without the orbital moment, which opposes the spin and is usually as large or larger. The real moments on plutonium, and their order, may be quite different, or they may vanish. With five 5f electrons plutonium's real moment is about 1 μB at most, and with six it is zero, so a larger spin here doesn't mean a larger real moment.", "Plutonium has no stable isotope, so this crystal is radioactive.", "The formation energy isn't corrected for spin–orbit coupling.", "In our tests on NpO₂ and PuO₂, the gap in r²SCAN+U was 0.9 to 1.4 eV too narrow (against the measured gaps in McCleskey et al., J. Appl. Phys. 113, 013515, 2013).", "With spin–orbit coupling a gap in r²SCAN+U is usually too narrow, so it needn't be nearer the real one than the gap without.", "r²SCAN+U can choose the wrong magnetic order, or give one to a crystal that really has none."], "caution": "Some of these results are doubtful; see the notes after them.", "structure": {"cell": {"a": 7.377, "c": 14.291}, "sites": [["Tl", "2b", 0, 0, 0], ["Hg", "2c", "1/3", "2/3", 0.25], ["Pu", "2d", "2/3", "1/3", 0.25], ["Br", "12i", 0.0063, 0.3696, 0.1348]], "relaxed_in": "r²SCAN+U (U = 1 eV on Pu)", "before_relaxation": {"source": "a calculated one from the Alexandria database", "space_group": "P-31c", "cell": {"a": 7.489, "c": 14.231}, "sites": [["Tl", "2b", 0, 0, 0], ["Hg", "2c", "1/3", "2/3", 0.25], ["Pu", "2d", "2/3", "1/3", 0.25], ["Br", "12i", 0.0004, 0.3689, 0.1355]]}}, "values": {"formation_energy_eV_per_atom": -1.263, "energy_above_hull_meV_per_atom": 47, "band_gap_eV": 1.91, "gap_is_direct": true, "least_direct_gap_eV": 1.91, "density_g_per_cm3": 5.56, "volume_Å3_per_atom": 37.42, "magnetic_order": "ferromagnetic", "kind_of_order_is_decided_in_this_method": false, "net_moment_μB_per_formula_unit": 5.0, "band_gap_with_spin_orbit_eV": 1.59, "dimensions_of_bonding": 3, "is_polar": false, "nearest_neighbours_Å": {"Hg–Br": 2.84, "Pu–Br": 2.9, "Tl–Br": 3.32}, "neighbours": {"Tl": "6 Br at 3.32 Å [TlBr₆ octahedron]", "Hg": "6 Br at 2.84 Å [HgBr₆ octahedron, angles 85 to 96°]", "Pu": "6 Br at 2.90 Å [PuBr₆ octahedron, angles 83 to 96°]", "Br": "1 Hg at 2.84 Å, 1 Pu at 2.90 Å and 1 Tl at 3.32 Å"}, "lowest_mixture_of_other_formulas": [{"formula": "Tl2PuBr5", "space_group": "Pnma", "share_of_atoms": 0.444, "formation_energy_eV_per_atom": -1.531, "structure_is_from": "Alexandria"}, {"formula": "HgBr2", "space_group": "Cmc2_1", "share_of_atoms": 0.333, "formation_energy_eV_per_atom": -0.57, "structure_is_from": "the Materials Project"}, {"formula": "PuBr3", "space_group": "C2/m", "share_of_atoms": 0.222, "formation_energy_eV_per_atom": -1.983, "structure_is_from": "the Materials Project"}], "energy_above_that_mixture_meV_per_atom": 47}, "notes_on_the_results": {"notes": ["Through its 6 Br, Tl shares corners with 6 Hg and 6 Pu. Through its 6 Br, Hg shares edges with 3 Pu, and corners with 6 Tl. Through its 6 Br, Pu shares edges with 3 Hg, and corners with 6 Tl.", "The formation energy is relative to hcp Tl, solid Hg, Pu's fitted energy and solid Br₂.", "The magnetic order is undecided, since the lowest states are too close to rank with confidence. The spins lie 7.4 Å or more apart and hardly couple, so they would be paramagnetic at all but the lowest temperatures.", "An order of the f orbitals strains the crystal by up to 0.3% and shifts atoms by up to 0.03 Å, which is averaged out in the structure that is given.", "Occupations of the f shells' natural orbitals, out of 1 for each spin, with U = 1 eV on Pu: Pu, majority 1.00, 0.99 × 4, 0.08, 0.07 and minority 0.04 × 2, 0.03, 0.01 × 3, 0.00. These 5f orbitals are found without spin–orbit coupling, which would mix them, so the real states are combinations of them.", "The electrons with a U may settle in several states, and this is the lowest that a search found in this cell. The orbitals with a U have less symmetry than the starting structure, and the atoms were free to follow.", "The band gap is direct, at M. Both edges of the gap belong to the majority spin."]}, "run_times": {"relaxation_and_ground_state": ["The learned potential PET-OMat, first guess at the structure, which DFT may not use (18 atoms): 8 s on 4 vCPUs (Intel Xeon).", "r²SCAN+U single point, 17 runs (spin-polarised): from 45 s (18 atoms, 8 k-points, light settings) to 9.1 min (18 atoms, 18 k-points) on 4 vCPUs, summing to 48 min.", "r²SCAN+U single point, 5 runs (36 atoms, spin-polarised, light settings): from 16 s to 49 s (both of those: 6 k-points) on 16 vCPUs, summing to 3.0 min.", "r²SCAN+U search for the lowest filling of the orbitals, 3 runs (18 atoms, 4 k-points, spin-polarised, light settings): 43 s to 8.6 min each on 4 vCPUs (Intel Xeon), summing to 16 min.", "r²SCAN+U relaxation, 5 runs (18 atoms, spin-polarised): from 1.9 min (18 k-points, 3 steps) to 20 min (18 k-points, 12 steps) on 16 vCPUs (Intel Xeon), summing to 39 min.", "r²SCAN+U single point with band energies, 3 runs (18 atoms, spin-polarised): from 39 s (8 k-points, bands at 12 k-points) to 2.1 min (60 k-points, bands at 45 k-points) on 16 vCPUs, summing to 4.2 min.", "r²SCAN+U+SOC single point with band energies, 2 runs (18 atoms, 8 k-points): 7.4 min (bands at 12 k-points) and 13 min (with a search for the band edges over many further k-points) on 16 vCPUs.", "Together these used 22 vCPU-hours."]}}